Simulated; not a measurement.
{"formula": "YbMgSi", "space_group": "Pnma", "property": "band gap", "method": {"name": "HSE06, without phonons or spin–orbit coupling", "program": "dft", "known_error": "In our tests HSE06 closed several narrow gaps, of up to 0.3 eV, and an optical one of 0.75 eV. A zero can also be false where the real crystal has a lower symmetry."}, "notes": ["The remaining notes are on the crystal's structure and ground state.", "A real form can lie above another if it is made at high pressure or temperature. DFT can also misrank two forms, as r²SCAN puts rutile above anatase, and hcp Co above bcc.", "r²SCAN binds trivalent Yb too weakly, by about 0.6 eV for each Yb atom beyond its usual error, and divalent YbCl₂ by 0.4, in our tests against measurement. It also puts Yb's filled 4f levels too high, which narrows the gap of a compound of divalent Yb or closes it."], "caution": "The crystal's structure or ground state is in some doubt; see the notes after the results.", "structure": {"cell": {"a": 7.237, "b": 4.336, "c": 8.324}, "sites": [["Yb", "4c", 0.0228, 0.25, 0.1814], ["Mg", "4c", 0.1449, 0.25, 0.5624], ["Si", "4c", 0.2626, 0.25, 0.8838]], "relaxed_in": "r²SCAN", "starting_structure": "a calculated one from the Materials Project"}, "values": {"band_gap_eV": 0.0, "band_gap_with_spin_orbit_eV": null}, "ground_state": {"method": "r²SCAN", "program": "dft", "energy_above_hull_meV_per_atom": 13, "band_gap_eV": 0.0, "band_gap_with_spin_orbit_eV": 0.0, "magnetic_order": "none"}, "notes_on_the_results": {"notes": ["HSE06 with spin–orbit coupling wasn't run, since so plain a metal would have no gap with it either.", "The remaining notes are on the crystal's structure and ground state.", "The crystal lies 13 meV per atom above another structure of this formula, one built by analogy in space group P-62m.", "Spin–orbit coupling takes the ground state's density of states at the Fermi level from 0.74 to 4.58 per eV per atom. So large a change may come from a sharp peak, and is then unreliable."]}, "run_times": {"this_property": ["HSE06 single point with band energies (12 atoms, 72 k-points, bands at 9 k-points): 5.7 min on 16 vCPUs (AMD EPYC)."]}}